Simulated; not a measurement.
{"formula": "Rb3UF7", "space_group": "Cm", "property": "orbital make-up of the electronic states", "method": {"name": "r²SCAN+U (U = 1 eV on uranium), with Löwdin's projections of the states", "program": "dft", "known_error": "We haven't tested it with a U on an f shell, and without a U another choice of orbitals often changes a share by 10 to 60% of itself, and typically moves a centre by 0.1 eV, or by 0.3 for an early metal's d and 0.7 for a metal's p."}, "notes": ["The DFT code projects the states on free atoms' orbitals, made orthogonal by Löwdin's method, and our own script averages over energy, so counts and shares are approximate.", "A shell's centre is the mean energy of the middle 80% of its filled states, over all its element's atoms, and its marks are the means around their 10% and 90% points. Its count includes its share of the bonds, so a formally empty shell has one too.", "What a shell has below the lowest energy that is counted, as in the 2s bands of N, O and F, is left out, so its count can be short.", "Energies are from the valence-band top, and states are counted down to −12 eV, or −17 for Rb 4p. A shell may have gaps between its marks, so its centre is a mean and needn't be a level. Weight in a distant band can pull a mark far out, and the centre too.", "The U lowers the filled states of the shell that it acts on and raises the empty ones, so these figures depend on its size.", "In reality the 5f states of U are much changed by spin–orbit coupling and by correlation, which are left out, so their figures are only a rough guide.", "The shares of the highest filled and the lowest empty state are means over any states that are degenerate with them. Those within 0.3 eV can differ, since a flatter band nearby can outweigh that state.", "The rest of the states lies in shells that aren't named, such as most elements' outer s, or in no orbital, as between the atoms. Most metals' empty p shells aren't projected on, so their neighbours' counts and shares take in part of that weight.", "The d shell of U is wide enough to take in part of the neighbours' states, so its weight in the filled states can be too high.", "These states are calculated without spin–orbit coupling, which would split Rb 4p.", "The remaining notes are on the crystal's structure and ground state.", "The ground state's moments on uranium are the spins alone, without the orbital moments that spin–orbit coupling brings. The real moments on uranium, and their order, may be quite different, or they may vanish.", "In our tests on UO₂, CeO₂ and CeF₃, the gap in r²SCAN+U was about 1 to 3 eV too narrow (against the measured gaps in Chen and Kaltsoyannis, J. Phys. Chem. C 126, 11426, 2022; Lukens et al., Chemical Science, 2023; and Itoh et al., Journal of Luminescence, 2009).", "With spin–orbit coupling a gap in r²SCAN+U is usually too narrow, so it needn't be nearer the real one than the gap without.", "r²SCAN+U can choose the wrong magnetic order, or give one to a crystal that really has none."], "caution": "The crystal's structure or ground state is in some doubt; see the notes after the results.", "values": {"filled_shells": {"Rb 4p": {"electrons_per_atom": 6.0, "centre_eV": -10.26, "lower_mark_eV": -10.5, "upper_mark_eV": -10.0}, "U 6d": {"electrons_per_atom": 1.2, "centre_eV": -5.33, "lower_mark_eV": -6.0, "upper_mark_eV": -5.0}, "U 5f": {"electrons_per_atom": 2.6, "centre_eV": -1.12, "lower_mark_eV": -4.7, "upper_mark_eV": 0.0}, "F 2p": {"electrons_per_atom": 5.6, "centre_eV": -4.46, "lower_mark_eV": -5.5, "upper_mark_eV": -3.7}}, "shares_within_0.3_eV_of_the_valence_band_top_percent": {"U 5f": 91, "F 2p": 8, "the rest": 1}, "shares_within_0.3_eV_of_the_conduction_band_bottom_percent": {"U 5f": 93, "F 2p": 6, "the rest": 1}, "shares_of_the_highest_filled_state_percent": {"U 5f": 91, "F 2p": 8, "the rest": 1}, "shares_of_the_lowest_empty_state_percent": {"U 5f": 91, "F 2p": 7, "the rest": 2}, "other_spins_edge_below_the_valence_band_top_eV": 3.46, "other_spins_edge_above_the_conduction_band_bottom_eV": 0.86, "top_and_bottom_have_opposite_spins": false}, "structure": {"cell": {"a": 9.023, "b": 8.674, "c": 7.35, "beta": 124.29}, "sites": [["Rb", "2a", 0, 0, 0], ["Rb", "4b", 0.0048, 0.2638, 0.5189], ["U", "2a", 0.4602, 0, -0.0141], ["F", "2a", 0.1499, 0, 0.7599], ["F", "2a", 0.3653, 0, 0.2087], ["F", "2a", 0.6322, 0, 0.8559], ["F", "4b", 0.1349, 0.3193, 0.2315], ["F", "4b", 0.3736, 0.2174, 0.7832]], "relaxed_in": "r²SCAN+U (U = 1 eV on uranium)", "starting_structure": "a calculated one from the Alexandria database"}, "ground_state": {"method": "r²SCAN+U", "program": "dft", "energy_above_hull_meV_per_atom": 16, "magnetic_order": "ferromagnetic", "kind_of_order_is_decided_in_this_method": false}, "notes_on_the_results": {"notes": ["The highest energy at which Rb 4p holds most of the states is −10.05 eV, and the next band begins 4.30 eV above that.", "The remaining notes are on the crystal's structure and ground state.", "The magnetic order is undecided, since the lowest states are too close to rank with confidence.", "An order of the f orbitals strains the crystal by up to 1.2% and shifts atoms by up to 0.09 Å, which is averaged out in the structure that is given.", "The electrons with a U may settle in several states, and this is the lowest that a search found in this cell. An order of f orbitals can distort a crystal far more here than it really does."]}, "run_times": {"this_property": ["r²SCAN+U single point with density of states (11 atoms, 100 k-points, 900-point k-mesh for the density of states, spin-polarised): 3.6 min on 16 vCPUs (Intel Xeon)."]}}